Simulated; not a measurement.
{"material": "amorphous Si₇₄P₂₆ oxide", "family": "silicate glasses and oxynitrides", "design": {"base": "Si", "second": "P", "second_percent": 26, "third": null, "third_percent": 0, "fourth": null, "fourth_percent": 0, "nitrogen": 0}, "nominal_atomic_percent": {"O": 68.05, "P": 8.31, "Si": 23.64}, "method": "One cell of this glass, which learned potentials quenched from the melt and DFT then relaxed. One cell's values scatter about the glass's. Springs kept the hot anions from pairing. So fast a quench leaves more disorder than a real glass has, and the composition may really crystallise or unmix. VASP then calculated the cells in r²SCAN+rVV10 at one k-point, without spin. A cell counts as relaxed if no force is over 0.15 eV/Å. A learned potential proposes how the ions follow a strain or a field, and directions in which it slides are pinned. That can leave one cell's modulus a fifth too high. The moduli are Voigt's averages, an upper bound. Neighbours are counted within 1.32 times the cation's usual distance to its three nearest anions, and their means are over the cations. The mean bond length averages each kind of bond's median. The formation energy is from the elements' crystals and molecules, whose runs had their own cutoff and k-meshes, with no correction. The electrons' responses are plain r²SCAN's. The spectrum is of independent electrons on a finer mesh, with the empty bands raised by HSE06's shift. Tauc's line is fitted where α is 30,000 to 200,000 per cm, and no gap is given where it ends well below the cells' lowest transitions. The index is at 633 nm, from ε∞ in a finite field, with that spectrum's dispersion.", "check_against_measurements": {"summary": "Against measurements on dense films and bulk glasses of oxides and oxynitrides, this method's mean error, and its root-mean-square error in a change, were: density 1% low and 5% (45 cases); Young's modulus 18% low and 21% (29 cases); index 1% high and 3% (34 cases); dielectric constant κ 3% low and 37% (76 cases); Tauc gap 13% low and 23% (31 cases, and 1 with no value). Over amorphous materials of all sorts, they were 1% high and 2% for 50 bond lengths, and 1% high and 13% for 53 coordination numbers. No formation energy or thermal conductivity was compared.", "properties": {"density": {"bar": "met", "least_change_taken_as_resolved": "12%"}, "Young's modulus": {"bar": "missed, with an error in a change of 21% (23% among films), against a bar of 11% and 64% for predicting no change", "least_change_taken_as_resolved": "26%"}, "refractive index": {"bar": "missed, with an error in a change of 4.1% among films, against a bar of 3.5% and 19% for predicting no change", "least_change_taken_as_resolved": "7%"}, "dielectric constant κ": {"bar": "missed, with an error in a change of 37% (45% among films), against a bar of 15% and 90% for predicting no change", "least_change_taken_as_resolved": "57%"}, "Tauc gap": {"bar": "missed, with an error in a change of 23%, against a bar of 9% and 39% for predicting no change", "least_change_taken_as_resolved": "26%"}, "mean bond length": {"bar": "missed, with an error in a change of 2.7% among films, against a bar of 2% and 22% for predicting no change", "least_change_taken_as_resolved": "4%"}, "mean coordination number": {"bar": "missed, with an error in a change of 13% (15% among films), against a bar of 10% and 69% for predicting no change", "least_change_taken_as_resolved": "17%"}}}, "atoms_in_the_cell": {"O": 66, "P": 8, "Si": 23}, "density_g_per_cm3": 2.403, "youngs_modulus_gpa": 64.14, "mean_coordination": 4.032, "mean_bond_length_angstrom": 1.602, "formation_energy_ev_per_atom": -2.765, "static_dielectric_constant": 4.214, "refractive_index": 1.498, "tauc_gap_ev": 7.782, "bulk_modulus_gpa": 40.281, "shear_modulus_gpa": 25.976, "electronic_dielectric_constant": 2.22, "hse06_gap_between_levels_at_gamma_ev": 6.632, "failures": [], "structure_from_the_learned_potential": {"cubic_cell_side_angstrom": 11.067, "positions_angstrom": {"O": [[8.153, 6.499, 8.4], [2.912, 3.736, 3.203], [3.922, 2.928, 5.471], [3.208, 2.625, 0.806], [5.708, 7.159, 5.656], [0.157, 6.55, 5.718], [8.24, 7.597, 1.419], [7.387, 2.664, 2.679], [8.405, 10.023, 0.302], [4.101, 5.352, 9.847], [5.336, 9.639, 4.704], [8.471, 0.044, 7.322], [0.809, 3.636, 1.565], [1.245, 0.205, 8.873], [10.232, 8.854, 4.971], [9.065, 0.815, 1.746], [2.745, 5.175, 1.014], [0.303, 3.738, 5.459], [9.335, 3.215, 0.953], [7.411, 5.214, 2.165], [5.142, 2.286, 10.314], [9.983, 9.283, 2.683], [7.69, 9.74, 2.902], [6.371, 4.871, 8.921], [5.13, 1.104, 1.529], [3.659, 8.778, 1.853], [10.689, 5.011, 7.717], [4.041, 0.259, 5.976], [6.006, 10.082, 6.981], [5.447, 3.655, 1.204], [8.699, 4.05, 8.95], [2.826, 9.157, 8.423], [1.085, 8.724, 6.788], [10.998, 2.482, 8.343], [4.915, 6.655, 0.931], [9.859, 2.752, 3.457], [4.788, 2.022, 7.764], [1.036, 8.634, 1.644], [9.669, 7.869, 9.918], [5.494, 4.199, 3.749], [7.815, 8.452, 4.89], [3.878, 0.209, 9.356], [9.676, 8.057, 7.361], [2.646, 7.434, 10.924], [1.884, 6.773, 8.271], [5.751, 7.652, 3.158], [6.39, 0.884, 5.273], [0.976, 10.84, 2.956], [7.893, 5.619, 10.745], [6.121, 9.007, 0.927], [3.333, 7.76, 6.453], [9.041, 10.976, 4.711], [2.317, 9.997, 10.907], [4.561, 5.54, 7.41], [10.83, 10.52, 0.722], [2.183, 1.781, 7.063], [10.951, 4.315, 10.263], [9.133, 2.195, 5.931], [9.239, 4.747, 5.385], [6.509, 0.359, 9.094], [7.756, 8.995, 8.635], [5.499, 7.311, 9.014], [10.93, 0.488, 6.624], [9.484, 0.941, 10.248], [3.653, 5.52, 5.015], [9.981, 5.621, 1.317]], "P": [[5.519, 10.848, 5.665], [7.831, 5.266, 9.277], [9.443, 0.115, 0.378], [4.758, 2.286, 0.769], [2.24, 8.001, 7.567], [8.908, 7.95, 8.683], [5.102, 5.926, 8.805], [0.22, 9.889, 2.154]], "Si": [[2.52, 10.441, 9.388], [10.593, 4.207, 0.77], [10.804, 8.049, 6.163], [3.992, 4.071, 4.355], [7.653, 9.12, 1.433], [2.427, 8.728, 0.807], [8.419, 6.047, 1.214], [8.894, 2.338, 2.237], [10.409, 3.883, 8.819], [2.409, 3.765, 1.682], [5.103, 8.062, 1.74], [9.378, 0.603, 6.11], [6.248, 8.259, 4.574], [9.842, 3.259, 4.972], [3.6, 6.173, 0.13], [0.791, 1.241, 7.709], [10.697, 5.101, 6.105], [7.218, 10.437, 8.024], [8.932, 9.466, 4.067], [6.446, 3.951, 2.484], [3.714, 1.777, 6.559], [5.111, 1.184, 9.111], [4.314, 6.514, 6.088]]}}, "structure_relaxed_by_dft": {"cubic_cell_side_angstrom": 11.045, "positions_angstrom": {"O": [[8.143, 6.487, 8.386], [2.911, 3.721, 3.193], [3.914, 2.92, 5.454], [3.207, 2.577, 0.81], [5.719, 7.134, 5.657], [0.156, 6.561, 5.696], [8.226, 7.59, 1.411], [7.355, 2.646, 2.675], [8.37, 10.017, 0.284], [4.082, 5.324, 9.825], [5.317, 9.6, 4.702], [8.459, 0.011, 7.287], [0.796, 3.574, 1.561], [1.238, 0.194, 8.863], [10.222, 8.881, 4.967], [9.059, 0.811, 1.727], [2.712, 5.127, 0.993], [0.297, 3.748, 5.446], [9.298, 3.209, 0.946], [7.396, 5.203, 2.161], [5.132, 2.304, 10.282], [9.96, 9.276, 2.667], [7.666, 9.74, 2.881], [6.362, 4.864, 8.928], [5.159, 1.072, 1.477], [3.649, 8.73, 1.872], [10.672, 5.024, 7.704], [4.03, 0.251, 5.965], [5.982, 10.052, 6.973], [5.418, 3.638, 1.213], [8.686, 4.044, 8.924], [2.829, 9.133, 8.424], [1.096, 8.72, 6.786], [10.99, 2.485, 8.338], [4.896, 6.607, 0.941], [9.822, 2.752, 3.456], [4.799, 2.025, 7.733], [1.036, 8.637, 1.656], [9.657, 7.856, 9.898], [5.484, 4.208, 3.752], [7.812, 8.452, 4.869], [3.876, 0.223, 9.322], [9.661, 8.046, 7.348], [2.632, 7.409, 10.912], [1.882, 6.76, 8.255], [5.753, 7.619, 3.152], [6.378, 0.856, 5.257], [0.934, 10.872, 2.918], [7.91, 5.609, 10.726], [6.095, 8.969, 0.907], [3.34, 7.749, 6.457], [9.031, 10.993, 4.674], [2.34, 9.985, 10.902], [4.565, 5.527, 7.405], [10.793, 10.481, 0.689], [2.185, 1.781, 7.062], [10.925, 4.325, 10.251], [9.105, 2.211, 5.944], [9.205, 4.76, 5.376], [6.512, 0.366, 9.074], [7.738, 8.964, 8.614], [5.477, 7.291, 9.027], [10.91, 0.497, 6.607], [9.457, 0.939, 10.204], [3.635, 5.518, 5.009], [9.974, 5.605, 1.349]], "P": [[5.5, 10.809, 5.657], [7.823, 5.257, 9.265], [9.414, 0.117, 0.356], [4.759, 2.267, 0.757], [2.244, 7.989, 7.561], [8.896, 7.931, 8.666], [5.093, 5.906, 8.804], [0.208, 9.889, 2.131]], "Si": [[2.526, 10.424, 9.378], [10.571, 4.191, 0.779], [10.788, 8.06, 6.151], [3.981, 4.069, 4.348], [7.626, 9.107, 1.417], [2.426, 8.707, 0.815], [8.413, 6.039, 1.223], [8.863, 2.328, 2.233], [10.396, 3.888, 8.802], [2.397, 3.718, 1.675], [5.095, 8.019, 1.738], [9.358, 0.615, 6.091], [6.245, 8.23, 4.567], [9.81, 3.268, 4.969], [3.578, 6.136, 0.133], [0.791, 1.24, 7.701], [10.669, 5.114, 6.091], [7.204, 10.405, 8.008], [8.917, 9.477, 4.045], [6.427, 3.945, 2.483], [3.709, 1.774, 6.544], [5.115, 1.195, 9.087], [4.315, 6.5, 6.085]]}}, "run_times": ["melt and quench on the learned potential PET-MAD-S 1.6 (100 atoms): 3,401 s on 4 vCPUs (Intel Xeon).", "r²SCAN+rVV10 relaxation in VASP, 6 runs (97 to 100 atoms): 239 to 824 s each on 16 vCPUs (AMD EPYC, Intel Xeon).", "r²SCAN response to a field in VASP, 4 runs (97 to 100 atoms): 677 to 2,007 s each on 16 vCPUs (AMD EPYC, Intel Xeon).", "r²SCAN response to a field in VASP (again, by damped steps, as the Born charges had missed their sum rule), 2 runs (97 to 100 atoms): 2,397 to 2,890 s each on 16 vCPUs (AMD EPYC).", "r²SCAN+rVV10 force constants in VASP, 4 runs (97 to 100 atoms): 410 to 667 s each on 16 vCPUs (AMD EPYC, Intel Xeon).", "r²SCAN+rVV10 elastic constants in VASP, 6 runs (97 to 100 atoms): 590 to 1,212 s each on 16 vCPUs (AMD EPYC, Intel Xeon).", "HSE06 levels in VASP, 4 runs (97 to 100 atoms): 112 to 152 s each on 16 vCPUs (AMD EPYC, Intel Xeon).", "r²SCAN optical spectrum in VASP, 4 runs (97 to 100 atoms): 386 to 870 s each on 16 vCPUs (AMD EPYC, Intel Xeon).", "melt and quench on the learned potential PET-MAD-S 1.6 (with VASP's single points, to correct its pressure), 5 runs (97 atoms): 5,869 to 6,828 s each on 4 vCPUs (AMD EPYC)."]}